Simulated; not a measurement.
{"formula": "NaFe3Al6Si6O21(BO3)3F", "space_group": "R3m", "property": "a calculation that gave no result", "of": {"calculation": "a search for hops corrected in HSE06", "settings": {"ion": "F", "by": "interstitial", "directions": 1}}, "method": {"name": "a search for hops corrected in HSE06, for the crystal as relaxed in r²SCAN+U (U = 2.5 eV on Fe)", "program": "dft"}, "notes": ["The remaining notes are on the crystal's structure and ground state.", "In our tests on oxides, the gap in r²SCAN with a U missed measured ones by 0.5 eV on average, and was about as often too wide as too narrow.", "r²SCAN+U can choose the wrong magnetic order, or give one to a crystal that really has none."], "caution": "The crystal's structure or ground state is in some doubt; see the notes after the results.", "structure": {"cell": {"a": 15.879, "c": 7.199}, "sites": [["Na", "3a", 0, 0, 0.0031], ["Fe", "9b", 0.0687, 0.9313, 0.604], ["Al", "18c", 0.0338, 0.4076, 0.2804], ["Si", "18c", 0.0007, 0.1919, 0.2194], ["B", "9b", 0.2226, 0.7774, 0.4327], ["O", "9b", 0.0907, 0.9093, 0.1373], ["O", "9b", 0.1335, 0.8665, 0.6949], ["O", "9b", 0.2393, 0.7607, 0.8092], ["O", "9b", 0.2726, 0.7274, 0.403], ["O", "18c", 0.0047, 0.1939, 0.4434], ["O", "18c", 0.0465, 0.3808, 0.8091], ["O", "18c", 0.1235, 0.3967, 0.4448], ["F", "3a", 0, 0, 0.4463]], "relaxed_in": "r²SCAN+U (U = 2.5 eV on Fe)", "starting_structure": "a calculated one from the Materials Project"}, "ground_state": {"method": "r²SCAN+U", "program": "dft", "energy_above_hull_meV_per_atom": 14, "magnetic_order": "ferrimagnetic", "kind_of_order_is_decided_in_this_method": false}, "notes_on_the_results": {"notes": ["No barrier is given for interstitial F, since two of the supercell of one of the interstitial's formss ended in different magnetic states, whose atoms' moments, taken in order of size, differ by up to 0.4 μB. The search ran in the learned potential PET-OMat, in a supercell of 100 atoms that repeats every 10.3 Å, with the crystal's lattice held. The interstitial is made by adding F⁻, against a uniform background charge. The lattice is r²SCAN+U's, and HSE06's own could give another barrier. r²SCAN+U by the DFT code ran first, and put the saddle that seems to limit the path at 1.78 eV above one form of the interstitial, which needn't be the lowest in r²SCAN+U, with no correction for the cell's size. That isn't HSE06's value. As the potential relaxes it in this supercell, without DFT, the interstitial can rest in several forms. Form A is at (0.37, 0.19, 0.55), with 2 Si at 1.92 Å and 7 O at 2.22 to 2.58 Å. Form B, which is 0.05 eV higher, is at (0.84, 0.13, 0.31), with 1 Si at 1.77 Å and 6 O at 2.30 to 2.67 Å. Form C, which is 0.08 eV higher, is at (0.85, 0.15, 0.53), with 1 B at 1.46 Å. Form D, which is 0.23 eV higher, is at (0.02, 0.08, 0.24), with 1 Si at 1.83 Å, 1 Na at 2.19 Å, 3 O at 2.28 to 2.44 Å and 1 F at 2.21 Å. Form E, which is 0.43 eV higher, is at (0.07, 0.13, 0.91), with 1 Fe at 1.89 Å, 1 Na at 2.15 Å and 4 O at 2.29 to 2.54 Å. Form F, which is 0.72 eV higher, is at (0.40, 0.53, 0.66), with 1 Si at 1.71 Å and 4 O at 2.22 to 2.49 Å (1 atom of O has moved 1.0 Å). Form G, which is 0.80 eV higher, is at (0.58, 0.17, 0.30), with 1 B at 1.46 Å and 4 O at 2.19 to 2.35 Å (1 atom of O has moved 1.0 Å). In HSE06, form B is the lowest, and form C is as low, form A is 0.01 eV higher, form D is 0.15 eV higher, form E is 0.20 eV higher and form F is 0.60 eV higher. Energies are counted from the interstitial's lowest form, and the potential's values, in the same supercell, are in brackets. Those values, all of the potential's other figures below and the lengths of the hops come from structures that the potential relaxed and DFT didn't. The potential's figures are counted from its own lowest form, which it puts 0.05 eV below the one that is lowest in HSE06. The interstitial's hops calculated in HSE06 are one from form B to form A, of 2.04 Å, with its saddle at 0.94 eV (0.75); one from form B to form A, of 3.94 Å, at 1.73 eV (1.70); one from form B to form G, of 3.05 Å, at 1.74 eV (1.70); one from form B to form D, of 3.39 Å, at 1.85 eV (1.61); one from form B to form F, of 2.39 Å along ⟨2 −1 0⟩, at 2.42 eV (1.14). The potential's own energies, on structures that it relaxed and DFT didn't, give 1.61 eV in this supercell. Taken as they stand, DFT's give a path in all three directions at 1.73 eV. That figure fails a check, so it may be far off, and doesn't count as a value. As the potential relaxes it, form D has equivalent places 0.7 Å apart, which the search counts as one. No saddle was sought for the step between them, so if the path needs that step, the barrier may be higher. In the supercell the potential has 1.61 eV for the saddle that limits its own easiest path, and on the same structures, with no atom moved, a second potential, MACE-MPA-0, has 1.73 eV.", "The remaining notes are on the crystal's structure and ground state.", "The magnetic order is undecided, since the lowest states are too close to rank with confidence.", "A non-collinear magnetic order, of which none was calculated, is likely to be lower."]}, "run_times": {"this_calculation": ["PBEsol+U single point (50 atoms, 6 k-points, spin-polarised): 33 s on 4 vCPUs (Intel Xeon).", "HSE06 single point, 24 runs (spin-polarised): from 45 s (50 atoms, 4 k-points) to 4.4 min (101 atoms, 1 k-point, charged cell) on 16 vCPUs, summing to 42 min.", "r²SCAN+U single point (50 atoms, 4 k-points, spin-polarised): 33 s on 4 vCPUs (Intel Xeon).", "r²SCAN+U single point, 29 runs (101 atoms, 1 k-point, spin-polarised, charged cell): 10 to 34 s each on 16 vCPUs, summing to 8.5 min.", "The learned potential PET-OMat, relaxations and nudged elastic bands for an interstitial's hops, then single points of the smaller cell in MACE-MPA-0 (101 atoms, at least 27 paths, minima and saddles relaxed again with 301 atoms): 4.1 h on 16 vCPUs (AMD EPYC).", "The learned potential PET-OMat, finite-difference Hessian to precondition DFT's steps, 11 runs (101 atoms): 68 s to 1.9 min each on 4 vCPUs, summing to 16 min.", "Together these used 81 vCPU-hours."]}}